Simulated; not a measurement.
{"formula": "CaV4O10", "space_group": "Pmm2", "property": "band gap and magnetic moments under pressure", "method": {"name": "r²SCAN+U (U = 1 eV on V), from cells of slightly less and more volume with the shape and atoms relaxed, at 0 K", "program": "dft", "known_error": "In our tests of r²SCAN on nine mostly stiff crystals without moments, the gap's dE/d ln V was on average 1.0 eV from the measured one and its dE/dP 7 meV per GPa, though a soft crystal's error per GPa can be many times that, and those tests say nothing of a magnet's slopes."}, "notes": ["The remaining notes are on the crystal's structure and ground state.", "r²SCAN+U can choose the wrong magnetic order, or give one to a crystal that really has none.", "A U can give moments to a compound with one d electron that really has none, as it does the metal SrVO₃, and VO₂, whose ions really pair."], "caution": "The crystal's structure or ground state is in some doubt; see the notes after the results.", "values": {"gap_slope_with_pressure_meV_per_GPa": -27.4, "gap_slope_with_log_volume_eV": 1.14, "least_direct_gap_slope_with_log_volume_eV": 1.0, "log_moment_slope_with_log_volume": 0.22, "hydrostatic_bulk_modulus_GPa": 41.7}, "structure": {"cell": {"a": 3.578, "b": 11.289, "c": 4.816}, "sites": [["Ca", "1a", 0, 0, 0], ["V", "2g", 0, 0.3492, 0.2222], ["V", "2h", 0.5, 0.1552, 0.462], ["O", "1b", 0, 0.5, 0.3279], ["O", "1c", 0.5, 0, 0.3097], ["O", "2g", 0, 0.1768, 0.3204], ["O", "2g", 0, 0.3504, 0.8956], ["O", "2h", 0.5, 0.1274, 0.7976], ["O", "2h", 0.5, 0.3217, 0.3344]], "relaxed_in": "r²SCAN+U (U = 1 eV on V)", "starting_structure": "a calculated one from the Alexandria database"}, "ground_state": {"method": "r²SCAN+U", "program": "dft", "energy_above_hull_meV_per_atom": 37, "band_gap_eV": 0.32, "magnetic_order": "antiferromagnetic"}, "notes_on_the_results": {"notes": ["With 1% less and more volume (steps of 0.01 in ln V), and the shape and atoms relaxed, in the same magnetic order, the pressure changes by +0.43 and −0.41 GPa, which is a bulk modulus of 41.7 GPa. Each 1% of volume changes a by 0.03%, b by 0.09% and c by 0.88%.", "The r²SCAN+U gap changes by −12 meV when squeezed and by +11 meV when stretched, so dE/d ln V is 1.14 eV and dE/dP is −27.4 meV per GPa.", "The least direct gap changes by −11 meV when squeezed and by +9 meV when stretched, so its dE/d ln V is 1.00 eV and its dE/dP is −24.1 meV per GPa.", "The integral of the spin density's size, which is 0.16 μB per atom, changes by −0.22% when squeezed and by +0.21% when stretched, so d ln m/d ln V is 0.22.", "The remaining notes are on the crystal's structure and ground state.", "Learned potentials relaxed some other structures of this formula and put them higher, and DFT didn't calculate them, so one may still be lower."]}, "run_times": {"this_property": ["r²SCAN+U relaxation in a fixed cell, 6 runs (30 atoms, 96 k-points, spin-polarised): from 42 s (1 step) to 1.9 min (5 steps) on 16 vCPUs (AMD EPYC), summing to 8.8 min.", "r²SCAN+U single point with band energies, 3 runs (30 atoms, 96 k-points, bands at 22 k-points, spin-polarised): 43 to 49 s each on 16 vCPUs (AMD EPYC), summing to 2.3 min.", "Together these used 3.0 vCPU-hours."]}}